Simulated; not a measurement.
{"formula": "Al2SbSe4", "space_group": "P4/nnc", "property": "electric field gradients and quadrupole couplings", "method": {"name": "r²SCAN+rVV10", "program": "dft", "known_error": "In our tests on 74 crystals, 83 quadrupole couplings of various elements lay typically 10% from the measured ones, and within 25% four times in five, though small ones can be far off."}, "notes": ["The gradients are for atoms at rest. Vzz is the tensor's principal value of largest size. A coupling is the size of eQVzz/h, for the isotope's tabulated quadrupole moment Q (Stone, IAEA, INDC(NDS)-0833, 2021). A site's number counts its element's sites in the structure's order.", "Spin–orbit coupling is left out, which can move the gradients at and beside Sb. In our tests it moved some heavy elements' by next to nothing, and Bi's in Bi₂Se₃ by over half.", "The remaining notes are on the crystal's structure and ground state.", "The gap in r²SCAN+rVV10 is typically 20 to 30% too narrow, by our tests.", "With spin–orbit coupling a gap in r²SCAN+rVV10 is usually too narrow, so it needn't be nearer the real one than the gap without."], "caution": "The crystal's structure or ground state is in some doubt; see the notes after the results.", "structure": {"origin_choice": 2, "cell": {"a": 7.705, "c": 12.437}, "sites": [["Al", "4c", 0.25, 0.75, 0.75], ["Al", "4d", 0.25, 0.75, 0], ["Sb", "4e", 0.25, 0.25, 0.1278], ["Se", "16k", 0.0853, 0.5787, 0.6258]], "relaxed_in": "r²SCAN+rVV10", "starting_structure": "a guess, made by putting other elements into another crystal's structure, and relaxing or resizing it with learned potentials"}, "values": {"sites": {"Al1": {"Vzz_1e21_V_per_m2": -0.62, "asymmetry": 0.11, "isotope": "27Al", "quadrupole_coupling_size_MHz": 2.19, "highest_NQR_line_MHz": 0.655}, "Al2": {"Vzz_1e21_V_per_m2": -0.68, "asymmetry": 0.0, "isotope": "27Al", "quadrupole_coupling_size_MHz": 2.41, "highest_NQR_line_MHz": 0.722}, "Sb": {"Vzz_1e21_V_per_m2": -35.5, "asymmetry": 0.0, "Vzz_axis": "along c (towards a neighbouring Sb)", "isotope": "121Sb", "quadrupole_coupling_size_MHz": 466, "highest_NQR_line_MHz": 140}, "Se": {"Vzz_1e21_V_per_m2": -7.47, "asymmetry": 0.65}}}, "ground_state": {"method": "r²SCAN+rVV10", "program": "dft", "energy_above_hull_meV_per_atom": 0, "magnetic_order": "none"}, "notes_on_the_results": {"notes": ["By Löwdin's projections, Sb's p orbital along the axis of Vzz holds 1.07 electrons, and the two across it 0.76 each on average. These counts move charge from anions to cations, so they compare only between sites with like neighbours, and to about 0.03 electron. In our tests such counts followed large changes of a gradient, but not always those of about 10%.", "The remaining notes are on the crystal's structure and ground state.", "The ground state's band edges weren't searched for again with spin–orbit coupling, so its gap with that may be too wide."]}, "run_times": {"this_property": ["r²SCAN+rVV10 single point with electric field gradients (28 atoms, 75 k-points): 15 s on 16 vCPUs (AMD EPYC).", "r²SCAN+rVV10 single point (28 atoms, 75 k-points): 22 s on 16 vCPUs (AMD EPYC).", "Together these used 9.9 vCPU-minutes."]}}